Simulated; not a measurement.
{"formula": "SrIn6Sn2", "space_group": "P4/mmm", "property": "plasma frequency and Fermi velocity", "method": {"name": "r²SCAN", "program": "The DFT code and BoltzTraP2 26.3.1", "known_error": "In our tests on 28 metals, its plasma frequencies missed the measured ones by 13% in the median and were mostly too high, most of all in the magnets Fe and FeSn, at 1.7 and 2.6 times the measured."}, "notes": ["BoltzTraP2 interpolated the bands from 1320 irreducible k-points. The sums over the Fermi surface are at 300 K, without spin–orbit coupling. The plasma frequency is Drude's, unscreened. All electrons are taken to have one mean free path λ, which isn't calculated. Correlations that make electrons heavier are left out.", "The remaining notes are on the crystal's structure and ground state.", "r²SCAN puts grey tin, the reference for Sn, about 0.1 eV per atom too far below white tin, the metal (against the real difference in Mehl et al., arXiv:2010.07168). So a metal's formation energy can be about 0.1 eV too high for each Sn atom, as our fit to measured intermetallics also finds, with a wide scatter. That changes its energy above the hull only where elemental Sn is a competing phase."], "caution": "The crystal's structure or ground state is in some doubt; see the notes after the results.", "structure": {"cell": {"a": 4.6, "c": 12.237}, "sites": [["Sr", "1a", 0, 0, 0], ["In", "1b", 0, 0, 0.5], ["In", "1d", 0.5, 0.5, 0.5], ["In", "4i", 0, 0.5, 0.2892], ["Sn", "2h", 0.5, 0.5, 0.1205]], "relaxed_in": "r²SCAN", "starting_structure": "a calculated one from the Alexandria database"}, "values": {"plasma_frequency_eV": 5.14, "rms_fermi_velocity_1e5_m_per_s": 8.18, "resistivity_times_mean_free_path_1e-16_ohm_m2": 16.5, "lowest_plasma_frequency_eV": 4.9, "highest_plasma_frequency_eV": 5.26, "resistivity_times_mean_free_path_along_best_axis_1e-16_ohm_m2": 16.2, "resistivity_times_mean_free_path_along_worst_axis_1e-16_ohm_m2": 17.3}, "ground_state": {"method": "r²SCAN", "program": "dft", "energy_above_hull_meV_per_atom": 76, "magnetic_order": "none"}, "notes_on_the_results": {"notes": ["The plasma frequency is 5.26 eV in the ab plane and 4.90 along c, with a root mean square of 5.14. On their own k-mesh, these sums have 0.43 states per eV and atom at the Fermi level.", "The resistivity times λ is 16.2 × 10⁻¹⁶ Ω m² in the ab plane and 17.3 along c, with a harmonic mean of 16.5.", "The remaining notes are on the crystal's structure and ground state.", "Another structure of this formula, one from Alexandria in space group P-3m1, lies 17 meV per atom below the crystal."]}, "run_times": {"this_property": ["r²SCAN single point with band energies (9 atoms, 196 k-points, bands at 40 k-points): 24 s on 4 vCPUs (Intel Xeon).", "r²SCAN single point with band energies, 8 runs (9 atoms, 196 k-points): from 11 s to 33 s (both of those: bands at 320 k-points) on 16 vCPUs, summing to 2.7 min.", "BoltzTraP2, band interpolation and Boltzmann transport, 5 runs (9 atoms, 7 bands): from 10 s (40 irreducible k-points) to 22 s (1,320 irreducible k-points) on 4 vCPUs (AMD EPYC), summing to 70 s.", "Together these used 50 vCPU-minutes."]}}